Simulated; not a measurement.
{"formula": "TlYZnSe3", "space_group": "Cmcm", "property": "effective masses", "method": {"name": "r²SCAN+rVV10 without spin–orbit coupling or phonons, as the bare bands' conductivity masses, averaged over each edge's carriers at 300 K", "program": "The DFT code and BoltzTraP2 26.3.1", "known_error": "Without spin–orbit coupling, masses in compounds of Tl, Pb, Bi, Po or At can be far off, and in our tests on two lead chalcogenides were about four times the measured ones or more."}, "notes": ["A carrier's mass is the harmonic mean over directions.", "The distance to the next band is the least at one k-point, among the states within 0.1 eV of the edge.", "Spin–orbit coupling on its heavy atoms can change the masses markedly.", "Coordinates of k are in the reciprocal axes of the conventional cell.", "The remaining notes are on the crystal's structure and ground state.", "The gap in r²SCAN+rVV10 is typically 20 to 30% too narrow, by our tests.", "With spin–orbit coupling a gap in r²SCAN+rVV10 is usually too narrow, so it needn't be nearer the real one than the gap without."], "caution": "Some of these results are doubtful; see the notes after them.", "structure": {"cell": {"a": 4.083, "b": 14.371, "c": 10.844}, "sites": [["Tl", "4c", 0, 0.2516, 0.25], ["Y", "4a", 0, 0, 0], ["Zn", "4c", 0, 0.5397, 0.25], ["Se", "4c", 0, 0.9349, 0.25], ["Se", "8f", 0, 0.3687, 0.5618]], "relaxed_in": "r²SCAN+rVV10", "starting_structure": "a calculated one from the Alexandria database"}, "values": {"electron_mass_mₑ": 0.68, "electron_masses_by_direction_mₑ": {"along a": 0.37, "along b": 0.98, "along c": 1.5}, "electron_density_of_states_mass_mₑ": 2.0, "effective_density_of_conduction_states_at_300_K_per_cm3": 7.3e+19, "conduction_bottom_at": "zone-boundary point k = (0, 1, 0)", "distance_to_the_next_conduction_band_eV": 0.0, "hole_mass_mₑ": 0.77, "hole_masses_by_direction_mₑ": {"along a": 0.69, "along b": 0.73, "along c": 0.92}, "hole_density_of_states_mass_mₑ": 1.3, "effective_density_of_valence_states_at_300_K_per_cm3": 3.5e+19, "valence_top_at": "near k = (0, 0.67, 0)", "distance_to_the_next_valence_band_eV": 0.29}, "ground_state": {"method": "r²SCAN+rVV10", "program": "dft", "energy_above_hull_meV_per_atom": 31, "magnetic_order": "none"}, "notes_on_the_results": {"notes": ["HSE06 puts the conduction bottom at zone-boundary point k = (0.5, 0.5, 0.5), so the electrons' masses may differ from these."]}, "run_times": {"this_property": ["r²SCAN+rVV10 single point with band energies, 6 runs (12 atoms, 48 k-points): from 11 s (bands at 42 k-points) to 51 s (bands at 320 k-points) on 16 vCPUs (Intel Xeon), summing to 2.9 min.", "BoltzTraP2, band interpolation and Boltzmann transport (12 atoms, 7 bands, 714 irreducible k-points): 15 s on 4 vCPUs (AMD EPYC).", "Together these used 47 vCPU-minutes."]}}